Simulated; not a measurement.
{"formula": "ZnSe", "space_group": "F-43m", "property": "a dopant's or impurity's charge states, levels and formation energy", "of": {"defect": "interstitial O"}, "series": ["Guests between the atoms in ZnSe (F-43m)", "O between the atoms in different crystals"], "results": {"r²SCAN": {"method": {"name": "r²SCAN supercell at one k-point, searched from several starting structures in PBEsol, corrected for its size, and set against HSE06's band edges, with the energies of the states that are stable or nearly so from a larger supercell of 128 atoms", "program": "VASP 6.6.1 for the supercells and the alignment of the band edges, and our DFT code for the host's permittivities, gap in HSE06 and competing phases, with our own scripts for the search, the relaxations and the size correction", "known_error": "As it's run here, against 10 measured levels of interstitials (all in Si or Ge), this method was 0.08 eV off on average, or 7% of the gap (18% at worst), where guessing mid-gap is 27% off. Any that it didn't find in the gap (2) count as at its edge. That passed our mark. The tests of the method as it's run here weren't blind: the calculation, and our rules for which values count, were refined after results on those cases had been seen, though nothing was fitted to them. Formation energies were checked only for 8 interstitial 3d metals in Si, and were 0.43 eV (16%) from measured ones on average, and mostly too low.", "formation_energies": "They are VASP's, all raised by 0.07 eV, which is our DFT code's difference from it on single points at a charge of 0, each with its own elements. That is because VASP's PAW files here are lighter."}, "values": {"host_band_gap_in_HSE06_eV": 2.42, "stable_charges": [1, 0, -2], "transition_levels": [{"charges": "+1/0", "above_valence_band_eV": 0.18, "below_conduction_band_eV": 2.24}, {"charges": "0/-2", "above_valence_band_eV": 1.56, "below_conduction_band_eV": 0.86}], "formation_energy_with_fermi_level_at_valence_band_top_eV": {"+1": 1.68, "0": 1.86, "-2": 4.98}, "formation_energy_with_fermi_level_in_mid_gap_eV": 1.86, "growth_for_these_energies": {"favours_the_defect": "most", "chemical_potentials_from_elements_at_0_K_eV": {"O": -1.58}, "in_equilibrium_with": ["elemental Se", "solid ZnO from the Materials Project"]}, "unpaired_electrons": {"+1": 1, "0": 0, "-2": 0}}, "bader_charges": {"method": "Bader's partition of r²SCAN's density in our DFT code, on VASP's structures and spins, in units of e. They are usually much smaller than formal charges.", "by_the_cell's_charge": {"+1": {"guest": -1.08, "nearest_neighbours": [{"element": "Zn", "count": 2, "mean_charge": 0.95, "in_the_perfect_crystal": 0.84}, {"element": "Se", "count": 1, "mean_charge": 0.27, "in_the_perfect_crystal": -0.84}]}, "0": {"guest": -1.08, "nearest_neighbours": [{"element": "Zn", "count": 1, "mean_charge": 0.96, "in_the_perfect_crystal": 0.84}, {"element": "Se", "count": 1, "mean_charge": 0.0, "in_the_perfect_crystal": -0.84}]}, "−2": {"guest": -1.3, "nearest_neighbours": [{"element": "Zn", "count": 4, "mean_charge": 0.97, "in_the_perfect_crystal": 0.84}]}}}, "second_code": {"method": "Our DFT code repeated the stable states in r²SCAN as single points on VASP's structures and spins, with its own PAW files and its own energies of the elements. It then searched each for a lower electronic state, with the spin free and the atoms held. The structures, the band edges, any change in a larger supercell and any hydrogen-like estimate are taken from the first calculation, so those aren't checked.", "levels_above_valence_band": {"(+1/0)": {"VASP_eV": 0.18, "dft_eV": 0.19, "difference_as_percent_of_the_gap": 0.2}, "(0/−2)": {"VASP_eV": 1.56, "dft_eV": 1.54, "difference_as_percent_of_the_gap": -0.7}}, "formation_energy_from_the_elements_in_mid_gap": {"VASP_eV": 0.21, "dft_eV": 0.28, "difference_as_percent": 34.8}, "search_by_charge": {"+1": "It found no state more than 0.05 eV lower.", "0": "It found no state more than 0.05 eV lower.", "−2": "It found no state more than 0.05 eV lower."}}}, "HSE06": {"method": {"name": "HSE06 supercell at one k-point, with the atoms relaxed from where r²SCAN left them after a search in PBEsol, and corrected for its size, with r²SCAN's changes of energy in a larger supercell of 128 atoms", "program": "Our DFT code, after the semilocal runs in VASP 6.6.1, with our own scripts for the search, the relaxations and the size correction", "known_error": "As it's run here, against 9 measured levels of interstitials (all in Si or Ge), this method was 0.13 eV off on average, or 12% of the gap (28% at worst), where guessing mid-gap is 26% off. Any that it didn't find in the gap (2) count as at its edge. That missed our pass mark, since it lacked over a fifth of the levels. It gave no value for 1 more. The tests of the method as it's run here weren't blind: the calculation, and our rules for which values count, were refined after results on those cases had been seen, though nothing was fitted to them."}, "values": {"host_band_gap_eV": 2.42, "stable_charges": [1, 0, -2], "transition_levels": [{"charges": "+1/0", "above_valence_band_eV": 0.14, "below_conduction_band_eV": 2.29}, {"charges": "0/-2", "above_valence_band_eV": 1.67, "below_conduction_band_eV": 0.75}]}}, "DD-RSH-CAM": {"method": {"name": "DD-RSH-CAM supercell at one k-point, with the atoms relaxed from where r²SCAN left them after a search in PBEsol, and corrected for its size, with r²SCAN's changes of energy in a larger supercell of 128 atoms", "program": "Our DFT code, after the semilocal runs in VASP 6.6.1, with our own scripts for the search, the relaxations and the size correction", "known_error": "As it's run here, against 9 measured levels of interstitials (all in Si or Ge), this method was 0.23 eV off on average, or 20% of the gap (54% at worst), and mostly too high, where guessing mid-gap is 26% off. Any that it didn't find in the gap (2) count as at its edge. That missed our pass mark, since it lacked over a fifth of the levels. It gave no value for 1 more. The tests of the method as it's run here weren't blind: the calculation, and our rules for which values count, were refined after results on those cases had been seen, though nothing was fitted to them."}, "values": {"host_band_gap_eV": 3.08, "stable_charges": [1, 0, -2], "transition_levels": [{"charges": "+1/0", "above_valence_band_eV": 0.45, "below_conduction_band_eV": 2.63}, {"charges": "0/-2", "above_valence_band_eV": 1.96, "below_conduction_band_eV": 1.12}], "capture_of_a_carrier": {"charge_before": 1, "captures": "electron", "zero_phonon_line_eV": 2.63, "relaxation_energy_eV": 0.7, "mean_phonon_energy_meV": null, "huang_rhys_factor": null, "classical_barrier_to_nonradiative_capture_eV": null, "emission_peak_if_radiative_eV": 1.93, "emission_width_at_300_K_eV": null}}}}, "formation_energy_from_the_elements_in_mid_gap": {"about": "The guest comes from its element at 0 K, and any atom that it replaces returns to its own, so no compound limits their chemical potentials. The Fermi level is in the middle of HSE06's gap, and each method has its own lowest charge there. The elements have r²SCAN's structures and magnetic orders in each method, but for weak moments and moves worth under 0.05 eV, and any change that r²SCAN found in a larger supercell is added in each. Unless it's noted otherwise, the r²SCAN and rev-vdW-DF2 values are VASP's, shifted by our DFT code's difference from it on single points in r²SCAN. The HSE06 value comes from the same code and supercells as its levels, with no dispersion forces. The rev-vdW-DF2 value comes from single points in VASP on r²SCAN's structures and spins, at each charge within 0.5 eV of the lowest in r²SCAN. HSE06's and rev-vdW-DF2's formation energies haven't been checked against measurements.", "r²SCAN": {"program": "VASP, shifted towards our DFT code", "charge": 0, "energy_eV": 0.28}, "HSE06": {"program": "our DFT code", "charge": 0, "energy_eV": 0.51, "by_charge_with_fermi_level_at_valence_band_top_eV": {"0": 0.51, "−2": 3.84}}, "rev-vdW-DF2": {"program": "VASP, shifted towards our DFT code", "charge": 0, "energy_eV": 0.12}}, "explaining_quantities": {"about": "These are for the first supercell, and the charges that came out stable, except those whose energy is only an estimate. Each functional relaxes from the last one's structure, and stops once it's predicted to gain under 8 meV more (16 in r²SCAN, after its first step), so distances may be a few hundredths of an Å off its own minimum, or still the last one's. One k-point can split bonds that should be equal, by as much as 6% for a soft centre in a narrow gap, and so a splitting of that size doesn't show a real distortion. A guest's move off its site may be false too. Orbitals are Kohn–Sham ones at the supercell's one k-point, which misses the band edges, and count from that functional's own valence-band top with no correction for the cell's charge, so they aren't transition levels. The nearest atoms needn't all be bonded.", "host_band_edges_on_r²SCAN's_structure_with_the_mean_potentials_aligned": {"r²SCAN": {"valence_band_top_eV": 0.0, "conduction_band_bottom_eV": 1.87}, "HSE06": {"valence_band_top_eV": -0.34, "conduction_band_bottom_eV": 2.08}}, "host_static_permittivity_in_r²SCAN_principal_values": [9.5, 9.5, 9.5], "r²SCAN": {"moments_and_shares": "within VASP's atomic spheres", "by_charge": {"+1": {"nearest_atoms_Å": {"Se": [1.77, 3.3], "Zn": [1.99, 2.11]}, "largest_move_of_a_host_atom_Å": 0.67, "the_cell's_moment_μB": 1, "moment_on_the_guest_μB": 0.13, "highest_filled_orbital": {"eV": -0.15, "percent_on_the_guest": 0}, "lowest_empty_orbital": {"eV": -0.02, "percent_on_the_guest": 15}}, "0": {"nearest_atoms_Å": {"Se": [1.8, 2.84], "Zn": [1.88, 2.96]}, "largest_move_of_a_host_atom_Å": 0.46, "the_cell's_moment_μB": 0, "highest_filled_orbital": {"eV": -0.09, "percent_on_the_guest": 6}, "lowest_empty_orbital": {"eV": 2.94, "percent_on_the_guest": 0}}, "-2": {"no_atom_moved_in_this_functional": true, "nearest_atoms_Å": {"Zn": [2.01, 2.01, 2.01, 2.01]}, "largest_move_of_a_host_atom_Å": 0.45, "the_cell's_moment_μB": 0, "highest_filled_orbital": {"eV": 0.31, "percent_on_the_guest": 32}, "lowest_empty_orbital": {"eV": 3.02, "percent_on_the_guest": 0}}}}, "HSE06": {"moments_and_shares": "Hirshfeld's and Voronoi's, in our DFT code", "by_charge": {"+1": {"nearest_atoms_Å": {"Se": [1.74, 3.36], "Zn": [2.03, 2.13]}, "largest_move_of_a_host_atom_Å": 0.74, "the_cell's_moment_μB": 1, "moment_on_the_guest_μB": 0.15, "highest_filled_orbital": {"eV": -0.2, "percent_on_the_guest": 0}, "lowest_empty_orbital": {"eV": 0.66, "percent_on_the_guest": 13}}, "0": {"nearest_atoms_Å": {"Se": [1.75, 2.87], "Zn": [1.88, 2.97]}, "largest_move_of_a_host_atom_Å": 0.46, "the_cell's_moment_μB": 0, "highest_filled_orbital": {"eV": -0.14, "percent_on_the_guest": 3}, "lowest_empty_orbital": {"eV": 3.56, "percent_on_the_guest": 0}}, "-2": {"nearest_atoms_Å": {"Zn": [2.0, 2.0, 2.0, 2.01]}, "largest_move_of_a_host_atom_Å": 0.46, "the_cell's_moment_μB": 0, "highest_filled_orbital": {"eV": 0.15, "percent_on_the_guest": 21}, "lowest_empty_orbital": {"eV": 3.63, "percent_on_the_guest": 0}}}}, "DD-RSH-CAM": {"moments_and_shares": "Hirshfeld's and Voronoi's, in our DFT code", "by_charge": {"+1": {"nearest_atoms_Å": {"Se": [1.71, 3.37], "Zn": [2.02, 2.11]}, "largest_move_of_a_host_atom_Å": 0.73, "the_cell's_moment_μB": 1, "moment_on_the_guest_μB": 0.16, "highest_filled_orbital": {"eV": -0.2, "percent_on_the_guest": 0}, "lowest_empty_orbital": {"eV": 1.22, "percent_on_the_guest": 12}}, "0": {"nearest_atoms_Å": {"Se": [1.73, 2.89], "Zn": [1.87, 2.96]}, "largest_move_of_a_host_atom_Å": 0.44, "the_cell's_moment_μB": 0, "highest_filled_orbital": {"eV": -0.15, "percent_on_the_guest": 2}, "lowest_empty_orbital": {"eV": 4.21, "percent_on_the_guest": 0}}, "-2": {"nearest_atoms_Å": {"Zn": [1.99, 1.99, 1.99, 2.0]}, "largest_move_of_a_host_atom_Å": 0.46, "the_cell's_moment_μB": 0, "highest_filled_orbital": {"eV": 0.1, "percent_on_the_guest": 12}, "lowest_empty_orbital": {"eV": 4.28, "percent_on_the_guest": 0}}}}}, "structure": {"host": {"relaxed_in": "r²SCAN", "relaxed_by": "our DFT code", "cell": {"a": 5.667}, "sites": [["Zn", "4a", 0, 0, 0], ["Se", "4c", 0.25, 0.25, 0.25]], "starting_structure": "a measured one from the Crystallography Open Database"}, "defect_in_r²SCAN": {"supercell_vectors_Å": [[-8.5, 0.0, 8.5], [0.0, 8.5, 8.5], [-8.5, 8.5, 0.0]], "the_16_nearest_atoms_from_the_guest_by_charge_Å": {"+1": [["Se", -0.31, -0.31, 1.71], ["Zn", 1.37, 1.35, -0.51], ["Zn", -1.44, -1.43, -0.57], ["Se", 2.79, -0.13, -1.75], ["Se", -0.11, 2.79, -1.77], ["Se", -0.01, -2.95, -1.76], ["Se", -2.95, -0.01, -1.77], ["Zn", 1.52, -1.66, 2.71], ["Zn", -1.7, 1.5, 2.75], ["Zn", -1.51, 1.38, -3.2], ["Zn", 1.38, -1.51, -3.2], ["Se", 2.71, 2.69, 1.06], ["Se", -2.83, -2.84, 1.07], ["Se", -2.91, 2.76, 1.12], ["Se", 2.79, -2.92, 1.11], ["Zn", -1.47, 4.19, -0.29]], "0": [["Se", -1.24, -0.19, 1.29], ["Zn", 0.67, 1.65, -0.61], ["Se", 2.03, 0.13, -1.98], ["Zn", -2.56, -1.44, -0.35], ["Zn", 0.41, -1.44, 2.61], ["Se", -0.99, -2.69, -1.76], ["Se", 1.82, -2.69, 1.04], ["Zn", 0.44, -1.27, -3.17], ["Zn", 3.23, -1.27, -0.39], ["Se", -0.99, 2.93, -1.79], ["Se", 1.85, 2.92, 1.05], ["Zn", -2.39, 1.66, 2.44], ["Zn", 0.42, -4.12, -0.36], ["Se", -3.83, 0.09, -1.76], ["Zn", -2.39, 1.49, -3.19], ["Se", 1.83, 0.08, 3.89]], "-2": [["Zn", 1.16, 1.16, 1.16], ["Zn", -1.16, 1.16, -1.16], ["Zn", 1.16, -1.16, -1.16], ["Zn", -1.16, -1.16, 1.16], ["Se", -3.01, -0.01, 0.01], ["Se", 0.0, -3.01, 0.0], ["Se", 0.0, -0.01, 3.01], ["Se", 3.01, 0.0, -0.01], ["Se", 0.01, 3.01, 0.0], ["Se", 0.01, 0.0, -3.01], ["Zn", -4.29, -1.43, -1.42], ["Zn", 1.43, -4.29, 1.42], ["Zn", 4.3, -1.43, 1.42], ["Zn", 1.43, -1.43, 4.29], ["Zn", -1.42, -4.3, -1.43], ["Zn", -1.42, -1.43, -4.3]]}}}, "notes": {"on all the methods": ["Charges from +2 to −2 were calculated, in a supercell of 54 atoms whose images lie 12.0 Å apart. There, at one mean-value k-point, away from Γ, VASP relaxed 62 defect structures with PBEsol, and then, with r²SCAN, the best at each charge that the defect held. A relaxation stops, often at its first step in the second functional, once it is predicted to gain under 4 meV more in the first or 8 meV in the second (16 after its first step), and that gain is counted. One that runs out of steps may have up to 50 meV left. The size correction (after Kumagai and Oba) uses a static permittivity of 9.5. Of the structures in PBEsol, 28 began from random places, at charges of +1, 0 and −2, and six of these came to no usable end. Where PBEsol left other forms near the best there, the lowest few were relaxed in r²SCAN too. Last, six in PBEsol began from the best structure of a nearby charge. That stage, with its finds carried to nearby charges, lowered the first supercell's own state by 0.44 eV at +1 and 0.09 eV at 0. Since the first supercell's size can decide between close structures, three more of them, at a charge of 0, were relaxed in r²SCAN in a larger one too. No clearly lower state came of that.", "Only its likeliest places and some random ones were calculated, so a lower one may have been missed.", "A guest that takes a host atom's site, and leaves that atom between the others, can count as this defect too, but the search often misses such forms. The values aren't compared with those of the two as separate defects, which may cost less.", "Only the nearest neighbours are listed, so longer bonds may be left out.", "Every value leaves out spin–orbit coupling, which in r²SCAN narrows the host's gap by 0.12 eV (7%).", "The host was relaxed with its symmetry kept. On a coarser k-mesh that both codes took, VASP's gap with the supercell's PAW files differs from our DFT code's in HSE06 by −0.020 eV (−0.8%), and in DD-RSH-CAM by −0.033 eV (−1.1%).", "DD-RSH-CAM's share of exact exchange comes from the electronic permittivity in r²SCAN, and wasn't made self-consistent. Fitted to the screening in the random-phase approximation on r²SCAN's bands, its inverse range is 1.23 Å⁻¹.", "The search can still miss a lower structure. In 91 settled defects of a random sample, twelve further random starting structures at each charge that they held lowered the least energy at some Fermi level by over 0.1 eV in 11, in r²SCAN's first supercell. The median of those falls was 0.4 eV (17% of the gap), and the largest 1.9 eV. Counting unstable charges too, 27 of 424 states fell by over 0.1 eV. This record's values include no such further random structures.", "At a charge of +1 and 0, the stage with random starts replaced the search's earlier state, for a gain of under 0.5 eV. That earlier state may not have gone on to any larger supercell or hybrid, where it could be the lower. ", "To scale any error here, 0.1 eV is 4.1% of this crystal's gap in HSE06. The tests and other runs of ours that the methods' notes cite mostly used earlier builds of the programs."], "on r²SCAN": ["Aligned by the mean electrostatic potential, HSE06's valence-band top lies 0.34 eV below r²SCAN's, and its conduction-band bottom 0.21 eV above r²SCAN's, whose gap is 1.87 eV with the supercell's settings. Unless it is said below, a deep level stays put while those edges move, so its depth changes by that edge's shift.", "With r²SCAN, VASP also relaxed the states that are stable or nearly so in a larger supercell, of 128 atoms whose images lie 16.0 Å apart, and corrected them likewise. That changed their energies by −0.02 eV at +1, +0.15 eV at 0, −0.01 eV at −1, −0.02 eV at −1 with the hole trapped and −0.12 eV at −2. The results include those changes, while the structures and the relaxation that follows a capture are the first cell's. Any other charge takes the change of the nearest one that was repeated without a trapped carrier. Counting from the valence-band top, the first cell alone gave (+1/0) at 0.01 eV; (0/−2) at 1.69 eV. A still larger cell might move (+1/0), (0/−2) and the formation energy by up to as much again, either way.", "The level (0/−2) takes more than one electron at once (negative U), and there the charge −1 lies 0.49 eV higher with its hole self-trapped (and its self-interaction taken out).", "At a charge of −2, it has 4 Zn at 2.01 Å. At a charge of 0, it has 1 Se at 1.80 Å and 1 Zn at 1.88 Å. At a charge of +1, with one unpaired electron and 59% of the atoms' spin on one Se and one O, it has 1 Se at 1.77 Å and 2 Zn at 1.99 to 2.11 Å.", "From its element at 0 K, whatever else that would form, it costs 1.58 eV less.", "The following capture's numbers are only for information, and aren't settled, since one of its two states is never stable. At a charge of −1 the defect can capture an electron from the conduction-band bottom, which frees 1.35 eV. The atoms then move, by 2.7 amu^½ Å in mass-weighted distance, and give 0.49 eV to phonons, so the emission peaks at 0.86 eV. Of that relaxation, 0.12 eV is the correction for the cell's size, mostly for the ions' polarisation beyond it. The motion and its forces are only those within the cell. By the forces that set off that motion, the phonons' mean energy is 22 meV, and so the Huang–Rhys factor is 23. That makes the band 0.24 eV wide at half its height in the cold, and 0.39 eV at 300 K. The two states' parabolas cross 0.37 eV up, which is the classical barrier to capture without light. Any error in HSE06's gap passes into these energies. This capture is at the level (−1/−2), 1.07 eV above the valence-band top and 1.35 eV below the conduction-band bottom. That isn't among the levels above, since the state at a charge of −1 misses being stable by 0.49 eV where it comes nearest. In that state the hole traps itself. 48% of its orbital is on one O, with 19% in all on three Se nearby. The O's 4 bonds to Zn, of 2.01 Å, lengthen by between 0.07 and 0.18 Å.", "With the Fermi level at the valence-band top, the formation energy is 3.91 eV at a charge of −1. By these runs that charge is never stable.", "O₂ is taken as no richer than at 1000 K and 1 bar, and all else is at 0 K.", "The level (+1/0) lies inside r²SCAN's own valence band, and would leave the gap if it moved with that edge to HSE06's. HSE06 often makes so wide a gap too narrow, by a few tenths of an eV or, in the widest, by over 2 eV, so levels may lie further from one edge or both than is given, and one just inside the true gap may be missed. The edges' error also passes into the formation energies of charged states, and of those with a shallow or localised carrier.", "The chemical potentials rest on energies at 0 K in r²SCAN, by our DFT code, of the elements, the host and any competing phases, each relaxed within its symmetry and searched for lower magnetic states in small cells. Those phases were picked from lists of known and predicted crystals by earlier calculations and learned potentials' estimates, so one may have been missed. Unmeasured cells that seem to be only the host with a little of the guest weren't counted."], "on HSE06": ["Our DFT code then relaxed the perfect cell and five of the defect's structures in HSE06, on the same lattice. The perfect cell's atoms hardly moved. The valence-band top is the perfect cell's highest level, moved by HSE06's step from its k-point to the true top, and the gap of 2.4 eV is HSE06's by our DFT code.", "At each structure's end our DFT code searched for a lower electronic state, with the net spin free. The atoms were held in that search, so it can miss a state that is lower only once they have moved. For the states that count it found none more than 0.03 eV lower.", "With r²SCAN, VASP also relaxed the states that are stable or nearly so in a larger supercell, of 128 atoms whose images lie 16.0 Å apart, and corrected them likewise. That changed their energies by −0.02 eV at +1, +0.15 eV at 0, −0.02 eV at −1 and −0.12 eV at −2. HSE06 wasn't run in that cell, and its energies at those charges are given the same changes. A still larger cell might move a level by up to as much again, either way. Any other charge takes the change of the nearest one that was repeated without a trapped carrier. Where its own hole is spread and not trapped, that state takes the change of the one without it.", "As the Fermi level rises through the gap, the defect's charge goes from +1 to 0, then −2. (+1/0) lies 0.14 eV above the valence-band top and 2.29 eV below the conduction-band bottom. (0/−2) lies 1.67 eV above the valence-band top and 0.75 eV below the conduction-band bottom. It takes more than one electron at once (negative U), and there the charge −1 lies 0.82 eV higher.", "Counting from the valence-band top, the study from r²SCAN's energies, in the same gap, has (+1/0) at 0.18 eV; (0/−2) at 1.56 eV.", "At a charge of −2, it has 4 Zn at 2.00 Å. At a charge of 0, it has 1 Se at 1.75 Å and 1 Zn at 1.88 Å. At a charge of +1, with one unpaired electron and 54% of the atoms' spin on one Se, it has 1 Se at 1.74 Å and 1 Zn at 2.03 Å, and one Se atom has moved 0.7 Å away from it.", "The defect's own relaxation in HSE06 gained 0.06 eV at +1, 0.02 eV at 0, 0.00 eV at −1 and 0.01 eV at −2.", "HSE06 often makes so wide a gap too narrow, by a few tenths of an eV or, in the widest, by over 2 eV, so levels may lie further from one edge or both than is given, and one just inside the true gap may be missed.", "The search can miss holes that are trapped on separate anions, and the hybrid was given a further start for them only where its notes say so, on one choice of atoms. So a state with several holes may lie lower than any here, by some tenths of an eV or more, which would move or add levels on the valence band's side."], "on DD-RSH-CAM": ["Our DFT code then relaxed the perfect cell and five of the defect's structures in DD-RSH-CAM, on the same lattice. The perfect cell's atoms hardly moved. The valence-band top is the perfect cell's highest level, moved by DD-RSH-CAM's step from its k-point to the true top, and the gap of 3.1 eV is DD-RSH-CAM's by our DFT code. DD-RSH-CAM's share of exact exchange falls from 100% at short range to 16% at long range, which is the inverse of the crystal's electronic permittivity, and is half way between at 0.4 Å.", "At each structure's end our DFT code searched for a lower electronic state, with the net spin free. The atoms were held in that search, so it can miss a state that is lower only once they have moved. For the states that count it found none more than 0.03 eV lower.", "With r²SCAN, VASP also relaxed the states that are stable or nearly so in a larger supercell, of 128 atoms whose images lie 16.0 Å apart, and corrected them likewise. That changed their energies by −0.02 eV at +1, +0.15 eV at 0, −0.02 eV at −1 and −0.12 eV at −2. DD-RSH-CAM wasn't run in that cell, and its energies at those charges are given the same changes. A still larger cell might move a level by up to as much again, either way. Any other charge takes the change of the nearest one that was repeated without a trapped carrier. Where its own hole is spread and not trapped, that state takes the change of the one without it.", "As the Fermi level rises through the gap, the defect's charge goes from +1 to 0, then −2. (+1/0) lies 0.45 eV above the valence-band top and 2.63 eV below the conduction-band bottom. (0/−2) lies 1.96 eV above the valence-band top and 1.12 eV below the conduction-band bottom. It takes more than one electron at once (negative U), and there the charge −1 lies 0.61 eV higher.", "Counting from the valence-band top, the study from r²SCAN's energies, in HSE06's gap of 2.4 eV, has (+1/0) at 0.18 eV; (0/−2) at 1.56 eV. That puts (+1/0) 2.24 eV and (0/−2) 0.86 eV below HSE06's conduction-band bottom.", "At a charge of −2, it has 4 Zn at 1.99 Å. At a charge of 0, it has 1 Se at 1.73 Å and 1 Zn at 1.87 Å. At a charge of +1, with one unpaired electron and 57% of the atoms' spin on one Se, it has 1 Se at 1.71 Å and 1 Zn at 2.02 Å, and one Se atom has moved 0.7 Å away from it.", "The defect's own relaxation in DD-RSH-CAM gained 0.10 eV at +1, 0.05 eV at 0, 0.22 eV at −1 and 0.03 eV at −2.", "At a charge of +1 the defect can capture an electron from the conduction-band bottom, which frees 2.63 eV. The atoms then rearrange, by 10.0 amu^½ Å in mass-weighted distance, and give 0.70 eV to phonons, so the emission peaks at 1.93 eV. Of that relaxation, 0.11 eV is the correction for the cell's size, mostly for the ions' polarisation beyond it. The motion and its forces are only those within the cell. An atom moves by 1.5 Å or more, even to the nearest copy of the final structure. Any error in DD-RSH-CAM's gap passes into these energies. So this capture's relaxation probably includes a step from one well to another, which one pair of parabolas doesn't describe, and no phonon energy, Huang–Rhys factor, barrier or width is given. The two charges' structures weren't found in matching places and orientations, and copies that are alike in the crystal can differ in energy in this supercell at its one k-point. So the final state was relaxed again from its copy nearest the initial structure, and ended 0.10 eV higher. The relaxation above is to the state as first found, and is unsure by at least that difference, which is 14% of it. This hybrid's light, as it's calculated here, wasn't checked against measurement.", "The search can miss holes that are trapped on separate anions, and the hybrid was given a further start for them only where its notes say so, on one choice of atoms. So a state with several holes may lie lower than any here, by some tenths of an eV or more, which would move or add levels on the valence band's side."]}, "run_times": ["HSE06 single point, with a search for lower states, in our DFT code (54 atoms): 13 s on one H200.", "HSE06 relaxation, with a search for lower states, in our DFT code (54 atoms): 12 s on one H200.", "HSE06 band edges of the host in our DFT code (2 atoms): 28 s on 16 vCPUs (Intel Xeon).", "HSE06 relaxation, with a search for lower states, in our DFT code, 5 runs (55 atoms): 445 to 1,501 s each on 8 vCPUs (AMD EPYC, Intel Xeon).", "DD-RSH-CAM single point, with a search for lower states, in our DFT code (54 atoms): 20 s on one H200.", "DD-RSH-CAM relaxation, with a search for lower states, in our DFT code (54 atoms): 12 s on one H200.", "DD-RSH-CAM band edges of the host in our DFT code (2 atoms): 38 s on 16 vCPUs (Intel Xeon).", "DD-RSH-CAM relaxation, with a search for lower states, in our DFT code, 6 runs (55 atoms): 644 to 3,111 s each on 8 vCPUs (AMD EPYC, Intel Xeon).", "DD-RSH-CAM single point, with a search for lower states, in our DFT code (55 atoms): 254 s on 8 vCPUs (AMD EPYC).", "HSE06 single point of a reference in our DFT code (2 atoms): 10 s on 8 vCPUs (AMD EPYC).", "r²SCAN single point, with a search for lower states, in our DFT code, 4 runs (54 to 55 atoms): 51 to 105 s each on 8 vCPUs (AMD EPYC).", "r²SCAN single point of a reference in our DFT code (2 atoms): 9 s on 8 vCPUs (AMD EPYC)."]}